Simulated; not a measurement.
{"formula": "MgCdZn2Se4", "space_group": "I-42m", "property": "Seebeck coefficient against doping and temperature", "of": {"carriers": "electrons"}, "method": {"name": "Boltzmann equation at a constant relaxation time, on HSE06's bands with spin–orbit coupling, as our own script fitted them to its levels and r²SCAN's", "program": "The DFT code and BoltzTraP2 26.3.1"}, "notes": ["BoltzTraP2 interpolated the bands from 93 k-points that symmetry leaves distinct, and misses further points near the edges by about 1 meV.", "Each mass is that of one parabolic band with as many electrons and the same conductivity or Seebeck coefficient.", "The values without an axis are for grains of all orientations side by side.", "While one sign of carrier conducts, the coefficient depends on how the relaxation time changes with energy, and not on its length. The second set of values has scattering in proportion to the density of states, which in doped crystals missed measurements by more, nearly always falling short, and sometimes had the wrong sign.", "The highest power factor is sought among the dopings of 10¹⁷ to 10²¹ per cm³ that give the coefficient the carriers' own sign, and leave the Fermi level within 0.5 eV of the gap.", "Doping only moves the Fermi level in the static crystal's bands, which is crude at 10²¹ per cm³. Phonon drag and polarons are left out, and whether the crystal can be so doped or so heated isn't calculated.", "The remaining notes are on the crystal's structure and ground state.", "The gap in r²SCAN+rVV10 is typically 20 to 30% too narrow, by our tests."], "caution": "Some of these results are doubtful; see the notes after them.", "values": {"net_doping_per_cm3": [1e+18, 1e+19, 1e+20, 1e+21], "seebeck_coefficient_microvolt_per_K": {"300 K": [-256, -95, -25, null], "600 K": [-346, -163, -49, null], "900 K": [-400, -211, -73, null]}, "seebeck_coefficient_with_scattering_by_density_of_states_microvolt_per_K": {"300 K": [-208, -61, -9, null], "600 K": [-293, -116, -19, null], "900 K": [-344, -158, -31, null]}, "seebeck_coefficient_by_axis_microvolt_per_K": {"a": {"300 K": [-256, -95, -25, null], "600 K": [-346, -163, -49, null], "900 K": [-400, -211, -73, null]}, "c": {"300 K": [-256, -95, -25, null], "600 K": [-346, -163, -49, null], "900 K": [-401, -212, -73, null]}}, "conductivity_over_relaxation_time_1e18_per_ohm_m_s": {"300 K": [0.18, 1.7, 13, null], "600 K": [0.17, 1.6, 13, null], "900 K": [0.16, 1.5, 12, null]}, "conductivity_over_relaxation_time_by_axis_1e18_per_ohm_m_s": {"a": {"300 K": [0.18, 1.7, 13, null], "600 K": [0.17, 1.6, 13, null], "900 K": [0.16, 1.5, 12, null]}, "c": {"300 K": [0.17, 1.6, 13, null], "600 K": [0.16, 1.6, 12, null], "900 K": [0.15, 1.5, 12, null]}}, "fermi_level_above_the_conduction_band_bottom_eV": {"300 K": [-0.01, 0.1, 0.43, null], "600 K": [-0.07, 0.08, 0.42, null], "900 K": [-0.17, 0.04, 0.41, null]}, "conductivity_mass_in_electron_masses": {"300 K": [0.16, 0.17, 0.22, null], "600 K": [0.17, 0.18, 0.22, null], "900 K": [0.18, 0.19, 0.23, null]}, "seebeck_mass_in_electron_masses": {"300 K": [0.15, 0.16, 0.18, null], "600 K": [0.16, 0.16, 0.18, null], "900 K": [0.16, 0.16, 0.18, null]}, "highest_power_factor_over_relaxation_time_1e10_W_per_m_K2_s": {"300 K": 1.6, "600 K": 4.3, "900 K": 7.8}, "doping_at_that_power_factor_per_cm3": {"300 K": 5e+18, "600 K": 2e+19, "900 K": 3e+19}, "seebeck_coefficient_at_that_power_factor_microvolt_per_K": {"300 K": -133, "600 K": -135, "900 K": -136}, "gap_of_these_bands_eV": 2.31}, "structure": {"cell": {"a": 5.795, "c": 11.774}, "sites": [["Mg", "2a", 0, 0, 0], ["Cd", "2b", 0, 0, 0.5], ["Zn", "4d", 0, 0.5, 0.25], ["Se", "8i", 0.2438, 0.2438, 0.1343]], "relaxed_in": "r²SCAN+rVV10", "starting_structure": "a calculated one from the Alexandria database"}, "ground_state": {"method": "r²SCAN+rVV10", "program": "dft", "energy_above_hull_meV_per_atom": 22, "magnetic_order": "none"}, "notes_on_the_results": {"notes": ["The bands are r²SCAN's, corrected by a fit to HSE06's own levels at 39 k-points. Near the edges the fit misses a point that is left out of it by about 1 meV, on average.", "The bands have a gap of 2.31 eV, against a gap of 1.84 eV in r²SCAN with spin–orbit coupling.", "Within 0.3 eV of their bottom, the conduction bands have minima at Γ (one valley).", "A null Seebeck coefficient at one doping is where the Fermi level would lie over 0.5 eV beyond the gap, which wasn't calculated."], "on_the_method": {"known_error": "In our only tests with gaps over 1 eV in r²SCAN, on three oxides and TiCoSb, whose gaps reach 2.2 eV, it fell short of all 14 measured coefficients, typically by a third."}}, "run_times": {"this_property": ["r²SCAN single point, 2 runs (8 atoms): 9 s (75 k-points) and 13 s (200 k-points) on 4 vCPUs (AMD EPYC).", "r²SCAN single point with band energies, 2 runs (8 atoms, 75 k-points): 9 s (bands at 3 k-points) and 21 s (bands at 49 k-points) on 4 vCPUs (AMD EPYC).", "r²SCAN+SOC single point with band energies, 3 runs (8 atoms, 75 k-points): from 16 s (bands at 20 k-points) to 25 s (bands at 27 k-points) on 16 vCPUs (AMD EPYC), summing to 65 s.", "r²SCAN+SOC single point with band energies, 2 runs (8 atoms, 75 k-points): 27 s (bands at 5 k-points) and 35 s (bands at 12 k-points) on 4 vCPUs (AMD EPYC).", "Gaussian-process model of a hybrid's correction to the bands, 3 runs: 2 s each on 4 vCPUs (AMD EPYC), summing to 6 s.", "HSE06+SOC single point with band energies, 2 runs (8 atoms, 16 k-points, light settings): 3.2 min (bands at 19 k-points) and 3.4 min (bands at 15 k-points) on 16 vCPUs (AMD EPYC).", "BoltzTraP2, band interpolation and Boltzmann transport (8 atoms, 12 bands, 93 irreducible k-points): 14 s on 4 vCPUs (AMD EPYC).", "BoltzTraP2, band interpolation and search for valleys (8 atoms, 12 bands, 93 irreducible k-points): 11 s on 4 vCPUs (AMD EPYC).", "Together these used 2.2 vCPU-hours."]}}